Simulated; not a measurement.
{"formula": "Mg2In5", "space_group": "C2/c", "property": "plasma frequency and Fermi velocity", "method": {"name": "r²SCAN", "program": "The DFT code and BoltzTraP2 26.3.1", "known_error": "In our tests on 28 metals, its plasma frequencies missed the measured ones by 13% in the median and were mostly too high, most of all in the magnets Fe and FeSn, at 1.7 and 2.6 times the measured."}, "notes": ["BoltzTraP2 interpolated the bands from 10784 irreducible k-points. The sums over the Fermi surface are at 300 K, without spin–orbit coupling. The plasma frequency is Drude's, unscreened. All electrons are taken to have one mean free path λ, which isn't calculated. Correlations that make electrons heavier are left out."], "caution": "Some of these results are doubtful; see the notes after them.", "values": {"plasma_frequency_eV": 6.86, "rms_fermi_velocity_1e5_m_per_s": 10.2, "resistivity_times_mean_free_path_1e-16_ohm_m2": 11.3, "lowest_plasma_frequency_eV": 6.6, "highest_plasma_frequency_eV": 7.2, "resistivity_times_mean_free_path_along_best_axis_1e-16_ohm_m2": 10.4, "resistivity_times_mean_free_path_along_worst_axis_1e-16_ohm_m2": 12.0}, "structure": {"cell": {"a": 15.055, "b": 5.548, "c": 8.227, "beta": 94.41}, "sites": [["Mg", "8f", 0.0738, 0.1677, 0.1075], ["In", "4e", 0, 0.6835, 0.25], ["In", "8f", 0.1311, 0.3317, 0.4631], ["In", "8f", 0.2178, 0.1472, 0.8259]], "relaxed_in": "r²SCAN", "starting_structure": "a calculated one from the Alexandria database"}, "ground_state": {"method": "r²SCAN", "program": "dft", "energy_above_hull_meV_per_atom": 47, "magnetic_order": "none"}, "notes_on_the_results": {"notes": ["The plasma frequency is 7.20 eV at 14° from the normal to the bc plane, 6.75 at 14° from c and 6.60 along b, with a root mean square of 6.86. On their own k-mesh, these sums have 0.43 states per eV and atom at the Fermi level.", "The resistivity times λ is 10.4 × 10⁻¹⁶ Ω m² at 19° from the normal to the bc plane, 11.8 at 19° from c and 12.0 along b, with a harmonic mean of 11.3.", "These figures aren't quite converged: between the two densest k-meshes that were used, the lowest, the middle and the highest plasma frequency differ by 0.24, 0.27 and 0.28 eV, and their root mean square by 4%.", "The remaining notes are on the crystal's structure and ground state.", "The crystal lies 47 meV per atom above another structure of this formula, one built by analogy with a form of Ti₂In₅, in space group P4/mbm."]}, "run_times": {"this_property": ["r²SCAN single point with band energies, 18 runs (14 atoms, 162 k-points): from 9 s (bands at 65 k-points) to 2.3 min (bands at 1,279 k-points) on 16 vCPUs, summing to 16 min.", "BoltzTraP2, band interpolation and Boltzmann transport, 4 runs (14 atoms, 10 bands): from 7 s (65 irreducible k-points) to 28 s (1,352 irreducible k-points) on 4 vCPUs (AMD EPYC), summing to 65 s.", "BoltzTraP2, band interpolation and Boltzmann transport, 2 runs (14 atoms): 46 s (9 bands, 3,838 irreducible k-points) and 6.6 min (10 bands, 10,784 irreducible k-points) on 32 vCPUs (AMD EPYC).", "Together these used 8.3 vCPU-hours."]}}